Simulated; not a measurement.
{"series": "CHCHCHC(CH)CHC*, on the clean faces of conductors", "what_changes": "the face", "about": "These values are gathered from the members' own records, and the series may have further members that aren't given here. A pair of members is compared in the methods that have both. The methods disagree on it if two put it in opposite orders, each by more than any stated margin, and it's otherwise too close to tell if one is within that margin. Signs are counted likewise. A percentage is null where the mean size is within the margin. Agreement between methods doesn't show that they're right.", "quantities": [{"quantity": "the energy of 7 CH4(g) → CHCHCHC(CH)CHC* + 11.5 H2(g), in eV", "methods_and_checks": ["Plane-wave PAW DFT. rev-vdW-DF2 made the structures and vibrations, from starts that learned potentials proposed, and r²SCAN+rVV10, optB88-vdW and RPBE are single points on those structures. optB88-vdW is close kin to rev-vdW-DF2, so their agreement shows little, and RPBE has no dispersion, so it binds large fragments too weakly. A star marks what is adsorbed. Each fragment is alone in its cell on a clean face, where a film that grows is crowded and rough. Energies are electronic, with no zero-point energy unless they say so. Against 9 binding energies of H, O and small molecules on Ru, Rh and Ir, derived from measurements, the mean absolute error was 0.33 eV (29% of the mean size) in rev-vdW-DF2, 0.49 (43%) in r²SCAN+rVV10, 0.33 (29%) in optB88-vdW and 0.29 (25%) in RPBE. In rev-vdW-DF2, all of them were too strong. RPBE's error is mostly that of NH₃ and two alkanes, which it binds too weakly or not at all. In rev-vdW-DF2, 7 differences between them of over 0.2 eV (0.61 on average) were 25% off, and 100% had the right sign. So rev-vdW-DF2 missed our pass mark (0.2 eV and 25%, with differences under 50% off and 85% right in sign). Trends between faces are barely tested. No measured case had a halogen, a precursor or a large ligand, or was on Mo or a compound."], "members": [{"member": "Rh(111)", "rev-vdW-DF2": 6.6, "r²SCAN+rVV10": 7.23, "optB88-vdW": 6.88, "RPBE": 9.37}, {"member": "Ru(0001)", "rev-vdW-DF2": 5.84, "r²SCAN+rVV10": 6.51, "optB88-vdW": 6.21, "RPBE": 8.66}], "agreement": {"margin": 0.05, "all methods but RPBE": {"on_each_member's_sign": {"agree": 2, "disagree": 0}, "on_each_pair's_order": {"agree": 1, "disagree": 0}}, "all methods": {"on_each_member's_sign": {"agree": 2, "disagree": 0}, "on_each_pair's_order": {"agree": 1, "disagree": 0}}, "r²SCAN+rVV10 against rev-vdW-DF2": {"on_each_member's_sign": {"agree": 2, "disagree": 0}, "on_each_pair's_order": {"agree": 1, "disagree": 0}, "mean_difference": 0.65, "mean_absolute_difference_as_percent_of_the_mean_size": 10.5, "mean_absolute_difference_in_changes_between_members_as_percent_of_their_mean_size": 5.3}, "optB88-vdW against rev-vdW-DF2": {"on_each_member's_sign": {"agree": 2, "disagree": 0}, "on_each_pair's_order": {"agree": 1, "disagree": 0}, "mean_difference": 0.325, "mean_absolute_difference_as_percent_of_the_mean_size": 5.2, "mean_absolute_difference_in_changes_between_members_as_percent_of_their_mean_size": 11.8}, "RPBE against rev-vdW-DF2": {"on_each_member's_sign": {"agree": 2, "disagree": 0}, "on_each_pair's_order": {"agree": 1, "disagree": 0}, "mean_difference": 2.79, "mean_absolute_difference_as_percent_of_the_mean_size": 44.9, "mean_absolute_difference_in_changes_between_members_as_percent_of_their_mean_size": 6.6}}}]}